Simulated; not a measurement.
{"formula": "Cu3FeS4", "space_group": "P-43m", "property": "magnetic ground state among collinear orders", "method": {"name": "r²SCAN", "program": "dft", "known_error": "On metals of V to Ni other than oxides and halides in our tests, it told rightly whether a magnet has a net moment or is an antiferromagnet in 82 of 96, made strong magnets' net moments 14% too large on average, and gave moments to 13 of 22 that have no magnetic order. Its competing phases and elements may have used any of our builds. Put on one zero, their energies agreed within 0.13 meV per atom in nine of ten, but about one magnetic run in fifty ended in another state."}, "notes": ["The moments are spins alone, and a site's is that within a sphere whose radius is about 0.4 of its atom's shortest bond.", "The polarisation is averaged over about 0.1 eV.", "In our tests r²SCAN made most magnetic metals' net moments too large, a few by over half. A weak moment can be several times too large, and even a large one may not be real.", "Without a U, r²SCAN can turn an insulating sulfide or selenide with moments into a metal, as r²SCAN did GaV₄S₈ in our tests, though most such metals had no gap in HSE06 either."], "caution": "Some of these results are doubtful; see the notes after them.", "structure": {"cell": {"a": 5.327}, "sites": [["Cu", "3c", 0, 0.5, 0.5], ["Fe", "1b", 0.5, 0.5, 0.5], ["S", "4e", 0.2588, 0.2588, 0.2588]], "relaxed_in": "r²SCAN", "starting_structure": "a calculated one from the Alexandria database"}, "values": {"magnetic_order": "ferromagnetic", "kind_of_order_is_decided_in_this_method": true, "net_moment_μB_per_formula_unit": 3.0, "magnetisation_T": 0.23, "site_moments_μB": {"Cu": -0.05, "Fe": 2.87}, "spin_polarisation_at_fermi_level_percent": 98, "whole_band_gap_of_the_insulating_spin_eV": 1.06, "list_of_orders": [{"order": "parallel spins", "energy_meV_per_magnetic_atom": 0}, {"order": "spins opposed in all of the Fe–Fe pairs at 5.33 Å", "energy_meV_per_magnetic_atom": 29}, {"order": "spins opposed in 1/6 of the Fe–Fe pairs at 5.33 Å", "energy_meV_per_magnetic_atom": 43}, {"order": "spins opposed in 1/3 of the Fe–Fe pairs at 5.33 Å", "energy_meV_per_magnetic_atom": 94}]}, "ground_state": {"method": "r²SCAN", "program": "dft", "energy_above_hull_meV_per_atom": 49}, "notes_on_the_results": {"notes": ["By their coarse meshes of k-points, the list's energies can be several meV off.", "Another structure of this formula, one from the Materials Project in space group I-42m, lies 44 meV per atom below the crystal.", "This is the lowest state found from ten collinear starts. The list's distances and energies, per Fe, are from rougher runs with fewer k-points, on the structure relaxed from parallel spins. With the full k-points, and relaxed only where that promised a gain, the best other state lies 31 meV per Fe higher. The list leaves out further states, from +103 up.", "The Fe ions lie on a symmetry axis and, by a rough count from the net moment, may have their d level partly filled. Uniform strains that split it led to no clearly lower state, but no run started from a Jahn–Teller distortion that alternates from ion to ion. So r²SCAN could have missed a gap that needs such a distortion, or an order of the orbitals or charges.", "It is a half-metal, with its gap in the minority spin."]}}